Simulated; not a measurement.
{"defect": "a dangling bond on O, backed by one Si", "passivant": "CH₃", "place": "3.8 Å into the amorphous SiO₂ from interface 2, Si(001) under SiO₂", "stack": "SiO₂ on Si(001) (model 2)", "series": ["one dangling bond's passivants (at H143, a dangling bond on O, backed by one Si) in a stack of SiO₂ on Si(001) (model 2), by the passivant", "CH₃ on the dangling bonds in a stack of SiO₂ on Si(001) (model 2)"], "model": "The clean cell has 257 atoms and is 12.2 × 12.2 Å in the plane. It repeats 18 Å of Si and 12 Å of amorphous SiO₂, with no vacuum. In the plane the Si has r²SCAN's lattice constant (a = 5.444 Å). The film is one small, fully bonded network of about 2.2 g/cm³, which stands in for the glass. The channel's atoms with one, two and three bonds to O number 5, 4 and 3 at interface 1, and 3, 4 and 5 at interface 2. The cell is one of 48 networks that were annealed by switching bonds under a model of springs, with six H atoms on chosen sorts of site. The learned potential PET-MAD relaxed the lowest, and r²SCAN chose among eight for a low energy, a clean gap, a small field in the channel and a usual density. The cell was aged until 47 anneals and pushes with PET-MAD proposed nothing that r²SCAN put 0.01 eV lower. r²SCAN then relaxed its atoms and its period. A real interface has many local structures, and this is only one.", "method": "Plane-wave PAW DFT in our DFT code, with waves that fade out about a cutoff of 510 eV and end at 561, the one k-point (¼, ¼, ¼) and 0.01 eV of Gaussian smearing. The meta-GGA r²SCAN and the screened hybrid HSE06 each relaxed all the atoms, at a fixed lattice. The learned potential PET-MAD, which knows no charge, relaxed 11 starts of the bare defect and 68 with the passivant, and proposed their forms. Rough neutral single points, and then the relaxed states' orbitals, suggested which charges could be stable with the Fermi level between about -1.6 and 2.7 eV on HSE06's scale below. No charge past ±4 was tried, nor past ±2 in a cell that differs from the clean one only by an O atom or an added H. r²SCAN relaxed the likeliest forms, and any that were built by rule, with the charge +1, 0 or −1 when bare and 0 with the passivant. In each charge that the passivated one held, it also relaxed any new form among the lowest two that another learned potential found from those forms and 32 or more distortions. For the passivated defect that search had two rounds, whose starts and forms are counted together, repeats included. The second had more and other distortions, and handed up to twice as many forms to r²SCAN. HSE06 relaxed the lowest of them, and further starts. Each charge's lowest state was then solved again with a free spin and a search for lower electronic states. A charge counts only if it stays at the defect, and its periodic images are removed by this study's own solution of Komsa and Pasquarello's model for layered dielectrics. The single points are only of the charges that HSE06 holds. So small a cell can't show a shallow level. A layer's band edges are calculated apart, in the same functional on a k-mesh, and lined up by the potential at its inner atoms. They are the bulk material's, and lack a thin layer's confinement, though a monolayer's are those of the lone sheet. A crystal's have r²SCAN's shift from spin–orbit coupling, which nothing else has, and a glass's lie in the tails of its bands. No energy has vibrations or temperature.", "known_errors": "Against 10 measured activation energies of H₂'s reaction with dangling bonds and of the H's loss, with zero-point terms, HSE06 was 0.35 eV off on average (16% of their size). That missed our marks, but beat predicting no change between like cases. The others' mean misses were: HISS 0.36 eV (17%), r²SCAN 0.39 eV (18%). At the Si and Ge of a channel, its barriers counted from H₂ in the gas were on average 0.33 eV too low (21%), and its energies to free an H atom 0.48 eV too high (18%). Some of the measured barriers count from H₂ dissolved in the oxide, which could move that first error by 0.1 eV (6%) either way. Those are all in Si, SiGe, SiC or SiO₂, and no other material's, passivant's or step's energy was checked. r²SCAN's anharmonic X–H stretches were on average 2.6% from 12 measured ones, some of them on free surfaces. That failed our check, as it did no better between like cases than predicting no change. Against 10 measured levels of dangling bonds at Si and SiC under SiO₂, HSE06 was 0.58 eV off on average (28% of the gap). That failed our check, as it did no better between like cases than predicting no change. On Si its +1/0 levels were on average 0.31 eV too low (28%), and its 0/−1 levels 0.13 eV too high (12%). On SiC those of a C adatom over a second-layer C, which may not be the measured centre, were 2.01 eV too high (62%). Against 46 measured levels of main-group defects in bulk crystals, placed in the middle of such stacks' channels, HSE06 gave a value for 43, and was 0.13 eV off on average (7% of the gap). That missed our marks, but beat predicting no change between like cases. Against 24 measured levels of transition metals placed likewise, HSE06 was 0.18 eV off on average (13% of the gap). That passed our check. Against 9 measured levels in insulators, which are less surely assigned, HSE06 gave a value for 7, and was 0.54 eV off on average (8% of the insulator's calculated gap), mostly too low. That missed our marks, but beat predicting no change between like cases. Against 36 measured valence offsets at insulators, HSE06 was 0.73 eV off on average (36% of their size), mostly too low. That missed our marks, but beat predicting no change between like cases. HSE06's isotropic hyperfine couplings were a median of 22% from 9 measured ones. That missed our marks, but beat predicting no change between like cases. This stack's HSE06 barrier for holes from Si into amorphous SiO₂, as a mean over its interfaces, is 0.73 eV (16%) under the median of 4 laboratories' measurements. This stack's HSE06 barrier for electrons from the valence edge of Si into amorphous SiO₂, as a mean over its interfaces, is 0.51 eV (12%) under the median of 2 laboratories' measurements. A 4×4 k-mesh moved r²SCAN's formation energies of seven defects by up to 0.03 eV (about 1%) in a stack on Si that is 12 Å wide, and a Si vacancy's by 0.18 eV (about 5%) in one of 11 Å. The search for forms had one round unless the method says two, and it can miss a lower one, above all in a glass. After one round, a harder search put some charge over 0.1 eV lower in r²SCAN in 18 of 70 random defects, by 0.55 eV on average (19% of those formation energies) and up to 1.3. After two, a third round did so in 8 of 50 others, by 0.47 eV on average (23% of those formation energies) and up to 1.0. A state with fewer than two unpaired electrons had our DFT code's light search for lower electronic states, and its standard one lowered none of 180 such states. In 139 defects, VASP's r²SCAN levels on the same structures differed by 0.02 eV on average (0.8% of the first layer's HSE06 gap). In 73 cases drawn at random, a wider search from another seed found a passivated form over 0.1 eV lower in r²SCAN for 21, by up to 3.44 eV (74% of its binding energy). In 69 cases, VASP's r²SCAN binding energy on the same structures differed by 0.03 eV on average (0.5%).", "notes": ["The stack was built round an H atom at this site, so a larger passivant may have less room than one that was there as the insulator grew.", "In each charge the search preferred forms in which the passivant stays as a cap on that atom. One with other bonds can be lower.", "Bare: In charge −1 the atoms ended in different forms in HSE06 and r²SCAN, so part of their difference is one of structure.", "Bare: The defect may have further levels in its own layer's wider gap, since a charge whose orbital lies in the bands of Si can't be kept on it here.", "Bare: In charge −1 it lies 2.6 Å into the amorphous SiO₂ from interface 2, Si(001) under SiO₂.", "Bare: At a level outside the gap of Si, one of the two charges would in time give its carrier to those bands. It stays at the defect here, since this thin cell's gap is wider or its own atoms hold it.", "With the passivant: No other charge was run, as no form had an orbital at the defect that could take one in that range. This cell can't show a shallow level.", "With the passivant: The defect may have further levels in its own layer's wider gap, since a charge whose orbital lies in the bands of Si can't be kept on it here."], "conventions": "Edges, levels and orbitals count from each functional's own valence edge of Si, where that layer comes nearest to the bare defect. A built-in field makes that edge vary with depth, which moves any energy that changes the charge. A binding energy is what it takes to remove the passivant, and a reaction energy is negative where passivation gives energy off. A solid element has its r²SCAN structure, a dense k-mesh, and no spin unless it's Cr, Mn, Fe, Co or Ni. An energy at an edge or at mid-gap has the Fermi level there in Si, and each defect in its lowest held charge. Atoms keep their numbers in the clean stack, added ones follow those, and z runs across the layers. Each near atom is at its periodic image nearest the defect, so a bond may cross the cell's edge. An IAO charge is an atom's charge in our DFT code's intrinsic atomic orbitals.", "band_edges_eV": {"HSE06": {"Si": {"valence": 0.0, "conduction": 1.13}, "amorphous SiO₂": {"valence": -3.73, "conduction": 3.74}}, "HISS": {"Si": {"valence": 0.0, "conduction": 1.41}, "amorphous SiO₂": {"valence": -4.23, "conduction": 4.31}}, "TASK": {"Si": {"valence": 0.0, "conduction": 1.0}, "amorphous SiO₂": {"valence": -3.54, "conduction": 4.95}}, "r²SCAN": {"Si": {"valence": 0.0, "conduction": 0.76}, "amorphous SiO₂": {"valence": -3.14, "conduction": 3.22}}, "G₀W₀ from HSE06, in the bulk crystal, on HSE06's scale, with no like correction to the defect's levels": {"known_error": "G₀W₀'s edges aren't shown to be better than the hybrids'. It has no vertex terms or vibrations, its gap of Si is 1.41 eV, or 26% over the 1.12 measured at room temperature, and a start from r²SCAN made seven crystals' gaps 6 to 15% narrower.", "Si": {"valence": -0.55, "conduction": 0.86}}}, "binding_energy_eV": {"against a free CH₃ radical": {"with both in charge 0": {"HSE06": 3.44, "HISS": 3.5}, "at the valence edge": {"HSE06": 3.05, "HISS": 3.42, "r²SCAN": 2.8}, "at mid-gap": {"HSE06": 2.49, "HISS": 2.72, "r²SCAN": 2.42}, "at the conduction edge": {"HSE06": 1.93, "HISS": 2.01, "r²SCAN": 2.05}}}, "reaction_energy_at_mid-gap_eV": {"exchanging atoms with graphite and H₂ molecules": {"HSE06": -1.38, "HISS": -1.72, "r²SCAN": -1.32}, "from CH₄, giving off 1/2 H₂": {"HSE06": -0.01, "HISS": -0.27, "r²SCAN": -0.08}}, "effect on the gap of Si": {"bare, it has the charge −1 across the gap, as a fixed charge or an ionised acceptor; with the passivant, it is neutral across the gap": ["HSE06", "HISS", "r²SCAN"]}, "lowest_held_charges_as_the_Fermi_level_rises_through_that_gap": {"bare": {"HSE06": ["−1"], "HISS": ["−1"], "TASK": ["−1"], "r²SCAN": ["−1"]}, "passivated": {"HSE06": ["0"], "HISS": ["0"], "r²SCAN": ["0"]}}, "charge_transition_levels_eV": {"bare": {"0/−1": {"HSE06": -0.39, "HISS": -0.08, "TASK": -0.49}}, "passivated": "No deep level was found."}, "agreement_of_the_functionals": {"spread_of_the_binding_energy_at_mid-gap": "0.30 eV, or 12% of HSE06's binding energy", "all_give_the_reaction_with_the_elements_one_sign": true, "all_give_one_effect_on_the_gap": true}, "bare_at_mid-gap_in_HSE06": [{"charge": "−1", "net_spin_moment_mu_B": 0, "atoms": [{"atom": "O142", "bonds_angstrom": {"Si160": 1.589, "Si124": 1.841}, "bond_angles_degrees": [90.1], "iao_charge": -0.98, "iao_charge_in_the_clean_stack": -0.86}], "new_bonds_angstrom": {"Si124–O142": 1.84}, "largest_move_of_a_host_atom_angstrom": {"within 5 Å": 1.1, "beyond": 0.27}, "localised_orbitals": [{"eV": -2.13, "spin": "both", "filling": 1.0, "share_on_the_near_atoms": 0.51, "largest_shares": {"O142": 0.27, "O249": 0.15}}], "included_correction_for_periodic_images_eV": 0.15}], "passivated_in_HSE06": [{"charge": "0", "net_spin_moment_mu_B": 0, "atoms": [{"atom": "C258", "bonds_angstrom": {"H261": 1.075, "H260": 1.082, "H259": 1.091, "O142": 1.405}, "bond_angles_degrees": [107.7, 108.6, 108.9, 109.1, 110.7, 111.9], "iao_charge": -0.24}, {"atom": "H259", "bonds_angstrom": {"C258": 1.091}, "iao_charge": 0.14}, {"atom": "H260", "bonds_angstrom": {"C258": 1.082}, "iao_charge": 0.15}, {"atom": "H261", "bonds_angstrom": {"C258": 1.075}, "iao_charge": 0.17}, {"atom": "O142", "bonds_angstrom": {"C258": 1.405, "Si160": 1.606}, "bond_angles_degrees": [124.3], "iao_charge": -0.68, "iao_charge_in_the_clean_stack": -0.86}], "new_bonds_angstrom": {"O142–C258": 1.4, "C258–H259": 1.09, "C258–H260": 1.08, "C258–H261": 1.08}, "largest_move_of_a_host_atom_angstrom": {"within 5 Å": 0.66, "beyond": 0.17}, "localised_orbitals": [{"eV": -2.82, "spin": "both", "filling": 1.0, "share_on_the_near_atoms": 0.52, "largest_shares": {"O142": 0.27, "H261": 0.07, "H260": 0.05}}], "included_correction_for_periodic_images_eV": 0.0, "near_atoms_angstrom": {"C258": [0.04, -0.02, 0.03], "H261": [0.89, 0.62, -0.14], "H260": [0.29, -1.02, -0.28], "H259": [-0.17, -0.05, 1.1], "O142": [-1.06, 0.47, -0.7], "Si160": [-2.41, 1.02, -0.04], "O228": [-1.65, -2.24, 0.06], "O188": [2.2, 1.05, 1.49], "O242": [2.01, -1.58, 1.62], "O208": [-2.17, 1.74, 1.37], "O182": [1.83, 1.91, -1.77], "O214": [-0.47, -2.18, -2.33], "O192": [1.35, -0.32, -3.01], "O249": [-3.39, -0.28, 0.23], "Si135": [2.42, -0.23, 2.43], "O241": [1.26, 3.19, 0.41], "Si164": [-1.29, -3.08, -1.26], "O199": [-2.35, -1.18, 2.44], "Si121": [1.09, 3.2, -1.19], "O180": [-0.47, 3.25, -1.49], "Si150": [0.98, -1.89, -2.97], "Si167": [2.49, 0.77, -2.69], "O184": [-2.91, 2.21, -1.02], "Si129": [2.33, 2.65, 1.47], "O245": [2.1, -2.63, -2.09]}}], "hydrogen's_vibrations_in_r²SCAN": {"charge": "0", "stretches_with_only_that_bond's_atoms_moving_per_cm": [{"bond": "C258–H261", "length_angstrom": 1.076, "with_H": {"harmonic": 3251, "anharmonic_fundamental": 3144}, "with_D": {"harmonic": 2387, "anharmonic_fundamental": 2329}}]}, "run_times": ["r²SCAN relaxation in our DFT code, 7 runs (256 to 257 atoms): 65 to 281 s each on 16 vCPUs (AMD EPYC).", "search of the defect's forms with the learned potential PET-MAD, 3 runs (256 to 260 atoms): 221 to 652 s each on 16 vCPUs (AMD EPYC, Intel Xeon).", "r²SCAN single point with a search for lower states in our DFT code, 2 runs (256 to 257 atoms): 113 to 128 s each on 16 vCPUs (AMD EPYC).", "r²SCAN rough single points on the proposed forms in our DFT code, 7 runs (256 to 260 atoms): 59 to 130 s each on 16 vCPUs (AMD EPYC, AMD EPYC 9755, Intel Xeon 6975P-C).", "HSE06 relaxation in our DFT code, 6 runs (256 to 257 atoms): 14 to 74 s each on one H200.", "HSE06 single point with a search for lower states in our DFT code, 3 runs (256 to 257 atoms): 32 to 55 s each on one H200.", "HISS single point with a search for lower states in our DFT code, 2 runs (256 to 260 atoms): 50 to 108 s each on one H100.", "HISS single point with a search for lower states in our DFT code, 2 runs (256 to 257 atoms): 46 to 52 s each on one H200.", "TASK single point with a search for lower states in our DFT code, 3 runs (256 to 257 atoms): 115 to 350 s each on 16 vCPUs (AMD EPYC).", "r²SCAN relaxation in our DFT code, 12 runs (260 atoms): 11 to 14 s each on one H100.", "relaxations with a learned potential, and not DFT, 2 runs (260 atoms): 8 to 19 s each on one shared H100.", "r²SCAN single point with a search for lower states in our DFT code (260 atoms): 12 s on one H100.", "HSE06 relaxation in our DFT code (260 atoms): 18 s on one H100.", "HSE06 single point with a search for lower states in our DFT code (260 atoms): 34 s on one H100.", "r²SCAN displacements of hydrogen in our DFT code (260 atoms): 399 s on 16 vCPUs (AMD EPYC 9755)."]}